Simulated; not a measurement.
{"formula": "Rb2LiFeAs2", "space_group": "Ibam", "property": "band gap", "method": {"name": "HSE06, without phonons or spin–orbit coupling", "program": "dft", "known_error": "In our tests on 44 magnetic insulators of 3d metals, HSE06 missed the measured gap, mostly an edge of absorption, by 0.7 eV on average, and was usually too wide."}, "notes": ["Whether the gap is direct is judged in the zone of the magnetic cell, which is twice as large as the crystal's primitive cell and folds its bands.", "HSE06 can open a false gap in a magnetic chalcogenide, pnictide or intermetallic compound of V, Cr, Fe, Co or Ni that is really a metal, or make a real gap far too wide: in one of our tests three times the measured one.", "The remaining notes are on the crystal's structure and ground state.", "r²SCAN's large moments can open a gap in a chalcogenide or pnictide of Fe, Co or Ni that is really a metal, as FeSe is, though a real gap may also be over twice as wide.", "r²SCAN+rVV10 can choose the wrong magnetic order, or give one to a crystal that really has none."], "caution": "The crystal's structure or ground state is in some doubt; see the notes after the results.", "values": {"band_gap_eV": 1.54, "gap_type": "indirect, but nearly direct", "least_direct_gap_eV": 1.56}, "structure": {"cell": {"a": 6.346, "b": 15.608, "c": 6.177}, "sites": [["Rb", "8j", 0.2247, 0.175, 0], ["Li", "4a", 0, 0, 0.25], ["Fe", "4b", 0.5, 0, 0.25], ["As", "8j", 0.2193, 0.4162, 0]], "relaxed_in": "r²SCAN+rVV10", "starting_structure": "a calculated one from the Alexandria database"}, "ground_state": {"method": "r²SCAN+rVV10", "program": "dft", "energy_above_hull_meV_per_atom": 0, "band_gap_eV": 0.92, "magnetic_order": "antiferromagnetic"}, "notes_on_the_results": {"notes": ["The remaining notes are on the crystal's structure and ground state.", "The crystal's relaxation moved far from the starting structure.", "The crystal's strongest bonds, judged by their lengths, formed layers before its relaxation, and now form a three-dimensional network."]}, "run_times": {"this_property": ["HSE06 single point with band energies (24 atoms, 16 k-points, bands at 6 k-points, spin-polarised): 76 s on 32 vCPUs (Intel Xeon)."]}}